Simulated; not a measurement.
{"formula": "SrAg2O2", "space_group": "I4_1/amd", "property": "lattice thermal conductivity", "of": {"temperature_K": 300}, "method": {"name": "harmonic phonons by finite displacements in r²SCAN", "program": "Our DFT code for the forces and phonopy 4.13 for the interpolation, with our own scripts for the force constants and sums", "known_error": "In our tests of r²SCAN, 11 of 136 crystals with a measured structure had an imaginary mode, and in 7 crystals whose lowest mode was at 20i to 73i cm⁻¹, VASP's lay within 9 cm⁻¹ of it."}, "notes": ["Wavevectors q are in the reciprocal axes of the conventional cell.", "The remaining notes are on the crystal's structure and ground state.", "r²SCAN puts Cu's and Ag's filled d levels too high, so such a compound's gap is typically 0.8 to 1.5 eV too narrow, and can close."], "caution": "Some of these results are doubtful; see the notes after them.", "structure": {"origin_choice": 2, "cell": {"a": 5.613, "c": 10.589}, "sites": [["Ag", "8c", 0, 0, 0], ["Sr", "4b", 0, 0.25, 0.375], ["O", "8e", 0, 0.25, 0.1464]], "relaxed_in": "r²SCAN", "starting_structure": "a calculated one, made by putting other elements into a structure from the Materials Project or the Crystallography Open Database and relaxing it with the learned potential PET-OMat"}, "values": {"conductivity_W_per_m_K": null}, "ground_state": {"method": "r²SCAN", "program": "our DFT code", "energy_above_hull_meV_per_atom": 49, "magnetic_order": "none"}, "notes_on_the_results": {"notes": ["No conductivity was calculated, since the Boltzmann equation needs every phonon to be real.", "There are imaginary modes at 1 of the 4 wavevectors that were calculated. The lowest calculated mode is 86i cm⁻¹ at the zone-boundary point q = (0, 0, 1). It has 90% of its kinetic energy on O and 10% on Sr, and moves the atoms mostly perpendicular to c. O moves furthest. So the crystal would distort at 0 K, unless zero-point motion prevents it. Heat can make such a structure stable, which harmonic phonons can't show.", "The remaining notes are on the crystal's structure and ground state.", "The crystal's relaxation began in space group C2/c with 10 atoms in the primitive cell, and ended within 0.03 Å of the higher symmetry of space group I4_1/amd."]}, "run_times": {"this_property": ["Our DFT code, r²SCAN single point, 9 runs (10 atoms, 128 k-points): 9 to 29 s each on 4 vCPUs (Intel Xeon), summing to 3.8 min.", "Our DFT code, r²SCAN single point, 18 runs (20 atoms, 64 k-points): 15 to 23 s each on 16 vCPUs (AMD EPYC), summing to 5.6 min.", "Our DFT code, r²SCAN DFPT permittivity and Born charges with their ground state (10 atoms, 100 k-points, further k-points of its own for the field's response): 30 s on 16 vCPUs (AMD EPYC).", "phonopy, phonon spectrum and thermal properties from given force constants (10 atoms): 3 s on 4 vCPUs (AMD EPYC).", "phonopy, phonon density of states from given force constants (10 atoms): 2 s on 4 vCPUs (AMD EPYC).", "Together these used 1.9 vCPU-hours."]}}